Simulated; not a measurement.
{"formula": "GdGaO3", "space_group": "Pnma", "property": "surface energy and band edges", "of": {"face": "(1 0 0)", "termination": "2 O, with Gd at 0.78 Å beneath it as cut"}, "method": {"name": "r²SCAN on a slab, with HSE06 for the band edges that are marked so", "program": "dft", "known_error": "Magnets with a gap are untested, and on ten faces of other crystals ionisation energies were on average 0.8 eV too low in r²SCAN and 0.4 eV off in HSE06, and up to 1.7 and 1.1 too low."}, "notes": ["The slab was started in the crystal's magnetic order, and no other was tried at the face.", "The band edges are the crystal's own, and leave out the face's states in the gap.", "The moments are sizes, for each element's outermost atoms, however deep those lie. Each is within a sphere whose radius is about 0.4 of its atom's shortest bond, so a change in that bond at the face changes the value by that alone.", "The cut breaks 14.8 Gd–O (2.35 to 2.52 Å) and 9.9 Ga–O (2.01 Å) bonds per nm², for the two new faces together.", "The slab's atoms weren't shaken in DFT, so any distortion that orders the orbitals at the face may have been missed. In our tests with a U on six faces whose ions have a choice of orbitals, shaking lowered two surface energies, by 12 and 23%.", "The slab is bare and stoichiometric. A learned potential (PET-OMat, with Tb for Gd) chose its cut and starting positions, from which r²SCAN relaxed it, with its middle held. A reconstruction may have been missed.", "The remaining notes are on the crystal's structure and ground state.", "The gap in r²SCAN is typically 20 to 30% too narrow, by our tests.", "r²SCAN can choose the wrong magnetic order, or give one to a crystal that really has none."], "caution": "The crystal's structure or ground state is in some doubt; see the notes after the results.", "values": {"surface_energy_J_per_m2": 1.39, "ionisation_energy_eV": 6.95, "electron_affinity_eV": 2.31, "ionisation_energy_hse06_eV": 7.7, "electron_affinity_hse06_eV": 1.98, "gap_at_face_eV": 3.27, "filled_surface_states_above_valence_top_eV": 0.55, "empty_surface_states_below_conduction_bottom_eV": 0.83, "tensile_surface_stress_averaged_over_directions_N_per_m": 1.2, "outer_atoms_move_out_from_slab_middle_A": {"O": -0.21}, "moment_within_spheres_of_topmost_atoms_μB": {"Gd": 6.84}, "their_moment_within_spheres_in_the_crystal_μB": {"Gd": 6.86}}, "structure": {"cell": {"a": 5.539, "b": 7.613, "c": 5.322}, "sites": [["Gd", "4c", 0.0604, 0.25, 0.4845], ["Ga", "4a", 0, 0, 0], ["O", "4c", 0.4715, 0.25, 0.5965], ["O", "8d", 0.2009, 0.5502, 0.7005]], "relaxed_in": "r²SCAN", "starting_structure": "a calculated one from the Materials Project", "slab": {"atoms": 60, "thickness_A": 16.6, "surface_cell": {"a": 5.32, "b": 7.61, "gamma": 90.0}}}, "ground_state": {"method": "r²SCAN", "program": "dft", "energy_above_hull_meV_per_atom": 24, "magnetic_order": "antiferromagnetic"}, "notes_on_the_results": {"notes": ["The remaining notes are on the crystal's structure and ground state.", "Learned potentials relaxed some other structures of this formula and put them higher, and DFT didn't calculate them, so one may still be lower."]}, "run_times": {"this_property": ["The learned potential PET-OMat, first guess at the structure, which DFT may not use (20 atoms): 13 s on 4 vCPUs (AMD EPYC).", "The learned potential PET-OMat, screening and relaxations of candidate slabs, 5 runs: from 51 s (at most 96 atoms, 1 face) to 4.1 min (at most 96 atoms, 11 faces) on 16 vCPUs, summing to 14 min.", "r²SCAN relaxation in a fixed cell, 6 runs (spin-polarised, cell with vacuum): from 3.7 min (40 atoms, 12 k-points, 6 steps) to 33 min (100 atoms, 8 k-points, 6 steps) on 16 vCPUs (AMD EPYC), summing to 85 min.", "r²SCAN single point, 8 runs (spin-polarised, cell with vacuum): from 57 s (40 atoms, 12 k-points) to 10 min (100 atoms, 12 k-points) on 16 vCPUs, summing to 26 min.", "r²SCAN single point, 4 runs (spin-polarised): from 1.9 min (20 atoms, 60 k-points) to 3.5 min (40 atoms, 6 k-points, cell with vacuum) on 4 vCPUs (Intel Xeon), summing to 9.4 min.", "r²SCAN single point with band energies, 3 runs (12 k-points, spin-polarised, cell with vacuum): from 7.7 min (60 atoms, bands at 29 k-points) to 42 min (100 atoms, bands at 18 k-points) on 16 vCPUs, summing to 62 min.", "r²SCAN single point with band energies, 2 runs (20 atoms, bands at 1 k-point, spin-polarised): 31 s (24 k-points) and 36 s (32 k-points) on 4 vCPUs (AMD EPYC).", "HSE06 single point with band energies (20 atoms, 24 k-points, bands at 3 k-points, spin-polarised): 4.2 min on 16 vCPUs (AMD EPYC).", "HSE06 single point, 2 runs (40 atoms, 6 k-points, spin-polarised, cell with vacuum): 19 to 29 min each on 16 vCPUs (AMD EPYC).", "HSE06 single point, unfinished (60 atoms, 6 k-points, spin-polarised, cell with vacuum): 5.0 h on 16 vCPUs (AMD EPYC).", "Together these used 144 vCPU-hours.", "These runs were for 3 cuts of its faces together."]}}